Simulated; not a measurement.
{"formula": "RbIO3", "space_group": "R3m", "property": "second-order optical susceptibility", "method": {"name": "r²SCAN perturbation theory to third order, for the electrons at low frequency with the ions held", "program": "The DFT code, with our own scripts for the figures over directions", "known_error": "In our tests on 17 crystals with gaps over 1.5 eV in r²SCAN, a main entry was typically 15% from the one measured with infrared light and at worst 3 times it, in NaNO₂, and small entries were far rougher."}, "notes": ["The response has local fields but no excitons, and keeps r²SCAN's own gap, which is about 3.2 eV on its k-mesh, though a mesh can miss the band edges.", "d is half of χ⁽²⁾, in Voigt's notation with x along a and z along c. Symmetry, and Kleinman's at low frequency, gives the entries that aren't listed, and all change sign in the inverted crystal.", "A powder's d is Kurtz and Perry's root mean square over orientations, which ignores phase matching. The largest d is a size, without its sign.", "A direction in square brackets is a lattice vector's.", "The values leave out spin–orbit coupling.", "The remaining notes are on the crystal's structure and ground state.", "The gap in r²SCAN is typically 20 to 30% too narrow, by our tests.", "With spin–orbit coupling a gap in r²SCAN is usually too narrow, so it needn't be nearer the real one than the gap without."], "values": {"powder_d_pm_per_V": 8.46, "largest_d_with_pump_and_harmonic_polarised_alike_pm_per_V": 11.4, "light_polarised_for_that_d": "along [1 −1 −1]", "d_pm_per_V": {"d31": 6.78, "d33": 6.69, "d22": -4.1}, "refractive_indices_for_light_polarised": {"across c": 1.864, "along c": 1.731}, "miller_ratio_pm_per_V": 0.682}, "structure": {"cell": {"a": 6.404, "c": 7.915}, "sites": [["Rb", "3a", 0, 0, 0], ["I", "3a", 0, 0, 0.4878], ["O", "9b", 0.1445, 0.8555, 0.3796]], "relaxed_in": "r²SCAN", "starting_structure": "a calculated one from the Materials Project"}, "ground_state": {"method": "r²SCAN", "program": "dft", "energy_above_hull_meV_per_atom": 0, "magnetic_order": "none"}, "notes_on_the_results": {"notes": ["Miller's ratio is the powder's d over the cube of the mean linear susceptibility. The run bounds its own numerical error at 0.02 pm/V in an entry of d."]}, "run_times": {"this_property": ["r²SCAN DFPT Raman tensors and χ⁽²⁾ with their ground state (5 atoms, 4×4×4 k-mesh, 8×8×8 k-mesh for the density and further k-points of its own for the field's response): 33 s on 16 vCPUs (Intel Xeon)."]}}